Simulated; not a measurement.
{"formula": "OsGe2", "space_group": "C2/m", "property": "relaxed structure and ground state", "method": {"name": "r²SCAN-L", "program": "VASP 6.6.1", "in_general": "The crystal is relaxed with density functional theory in VASP, a plane-wave PAW code, using r²SCAN-L, a meta-GGA functional that takes the density's Laplacian in place of the orbitals' kinetic energy, with spin. DFT starts from a learned potential's guess (PET-MAD or PET-OMat) where that lies near the starting structure, and from the starting structure too where the guess goes far. A few collinear magnetic orders are tried wherever a moment survives, and the relaxation keeps the starting symmetry unless such an order lowers it. All this is at 0 K, for perfectly ordered crystals, without zero-point energy, spin–orbit coupling, a Hubbard U or long-range dispersion forces. VASP gives the energies, forces and stresses, and our own optimiser moves the atoms and the cell, with the stress corrected for the finite cutoff. With moments it converges badly in VASP at these settings. In our tests on 16 small magnets a tenth of its runs failed, and only four crystals had a result after four or more hours on 16 CPUs. Four elements that it doesn't take here converged in it to energies that seem too low by over 0.1 eV per atom, and a compound could do the same.", "caveats": ["In our tests this functional took one or more elements, which it isn't run on, to energies that seem too low by over 0.1 eV per atom. A compound could do the same."]}, "values": {"volume_Å3_per_atom": 15.95, "density_g_per_cm3": 11.64, "formation_energy_eV_per_atom": -0.019, "band_gap_eV": 0.0, "magnetic_order": "none"}, "structure": {"cell": {"a": 9.045, "b": 3.135, "c": 7.737, "beta": 119.27}, "sites": [["Os", "4i", 0.1547, 0, 0.2013], ["Ge", "4i", 0.1438, 0, 0.5316], ["Ge", "4i", 0.3994, 0, 0.1089]], "relaxed_in": "r²SCAN-L", "starting_structure": "a calculated one from the Materials Project", "before_relaxation": {"space_group": "C2/m", "cell": {"a": 9.001, "b": 3.114, "c": 7.716, "beta": 119.21}, "sites": [["Os", "4i", 0.1547, 0, 0.2014], ["Ge", "4i", 0.1439, 0, 0.532], ["Ge", "4i", 0.3987, 0, 0.1086]]}}, "notes_on_the_results": {"notes": ["Relaxed OsGe₂: space group C2/m, 6 atoms in the primitive cell, 15.95 Å³ per atom, 11.64 g/cm³", "Neighbours: Os has 8 Ge at 2.52 to 2.70 Å and 3 Os (1 at 3.00 and 2 at 3.13 Å). Ge1 has 3 Ge (1 at 2.40 and 2 at 2.70 Å) and 3 Os (2 at 2.52 and 1 at 2.61 Å). Ge2 has 5 Os (2 at 2.59, 1 at 2.64 and 2 at 2.70 Å) and 3 Ge (2 at 2.85 and 1 at 3.03 Å).", "Formation energy: −0.019 eV per atom, from hcp Os (space group P6_3/mmc) and Ge (space group Fd-3m).", "Magnetism: no moments. No lower state came from starting with parallel spins.", "Band gap (r²SCAN-L): none, as the valence and conduction bands overlap, by at least 0.10 eV. The density of states at the Fermi level, averaged over about 0.1 eV, is 0.12 per eV per atom."]}, "run_times": {"this_calculation": ["VASP, r²SCAN-L single point, 2 runs (6 atoms, light settings): 2.6 min (240 k-points) and 3.0 min (48 k-points, spin-polarised) on 4 vCPUs (AMD EPYC).", "VASP, r²SCAN-L single point, 2 runs (6 atoms): 2.0 min (240 k-points, spin-polarised, light settings) and 2.6 min (525 k-points) on 16 vCPUs.", "The learned potential PET-OMat, finite-difference Hessian to precondition DFT's relaxation, 2 runs (6 atoms): 8 to 9 s each on 4 vCPUs.", "VASP, r²SCAN-L relaxation, 2 runs (6 atoms): 3.2 min (108 k-points, 4 steps) and 4.0 min (240 k-points, 3 steps) on 16 vCPUs (AMD EPYC).", "VASP, r²SCAN-L single point with band energies (6 atoms, 525 k-points, bands at 1,477 k-points): 11 min on 16 vCPUs (AMD EPYC).", "Together these used 6.6 vCPU-hours."]}}